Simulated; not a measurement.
{"formula": "TiGeF6", "space_group": "Fm-3m", "property": "orbital make-up of the electronic states", "method": {"name": "r²SCAN+U (U = 1.4 eV on Ti), with Löwdin's projections of the states", "program": "our DFT code", "known_error": "In our tests on eleven compounds of Cr to Ni, VASP's U, which acts on other orbitals than our DFT code's, gave the d states 1 to 9 points more of the valence edge, in one made the lowest empty state another band's, and moved the d states' centre up by up to 0.4 eV and the anion's p down by up to 0.6 in the five where those were compared, while another choice of orbitals often changes a share by 10 to 60% of itself."}, "notes": ["Our DFT code projects the states on free atoms' orbitals, made orthogonal by Löwdin's method, and our own script averages over energy, so counts and shares are approximate.", "A shell's centre is the mean energy of the middle 80% of its filled states, over all its element's atoms, and its marks are the means around their 10% and 90% points. Its count includes its share of the bonds, so a formally empty shell has one too.", "What a shell has below the lowest energy that is counted, as in the 2s bands of N, O and F, is left out, so its count can be short.", "Energies are from the valence-band top, and states are counted down to −12 eV, or −17 for Ge 4s. A shell may have gaps between its marks, so its centre is a mean and needn't be a level. Weight in a distant band can pull a mark far out, and the centre too.", "The U lowers the filled states of the shell that it acts on and raises the empty ones, so these figures depend on its size.", "The shares of the highest filled and the lowest empty state are means over any states that are degenerate with them. Those within 0.3 eV can differ, since a flatter band nearby can outweigh that state.", "The rest of the states lies in shells that aren't named, such as most elements' outer s, or in no orbital, as between the atoms. Most metals' empty p shells aren't projected on, so their neighbours' counts and shares take in part of that weight.", "The remaining notes are on the crystal's structure and ground state.", "In our tests on five chlorides and bromides, the gap in r²SCAN with a U was up to 1.5 eV too narrow. We have tested no fluoride, whose gap may be several eV too narrow."], "structure": {"cell": {"a": 8.2}, "sites": [["Ti", "4a", 0, 0, 0], ["Ge", "4b", 0.5, 0.5, 0.5], ["F", "24e", 0.229, 0, 0]], "relaxed_in": "r²SCAN+U (U = 1.4 eV on Ti)", "starting_structure": "a calculated one from the Alexandria database"}, "values": {"filled_shells": {"Ti 3d": {"electrons_per_atom": 1.7, "centre_eV": -4.86, "lower_mark_eV": -6.0, "upper_mark_eV": -2.9}, "Ge 4s": {"electrons_per_atom": 1.9, "centre_eV": -3.88, "lower_mark_eV": -7.8, "upper_mark_eV": -0.3}, "Ge 4p": {"electrons_per_atom": 0.7, "centre_eV": -5.18, "lower_mark_eV": -5.9, "upper_mark_eV": -3.5}, "F 2p": {"electrons_per_atom": 5.5, "centre_eV": -3.8, "lower_mark_eV": -5.6, "upper_mark_eV": -2.6}}, "shares_within_0.3_eV_of_the_valence_band_top_percent": {"Ge 4s": 48, "F 2p": 46, "Ti 3d": 2, "the rest": 4}, "shares_within_0.3_eV_of_the_conduction_band_bottom_percent": {"Ti 3d": 82, "F 2p": 14, "Ge 4p": 1, "the rest": 3}, "shares_of_the_highest_filled_state_percent": {"F 2p": 49, "Ge 4s": 48, "the rest": 3}, "shares_of_the_lowest_empty_state_percent": {"Ti 3d": 79, "F 2p": 11, "Ge 4p": 6, "the rest": 4}}, "ground_state": {"method": "r²SCAN+U", "program": "our DFT code", "energy_above_hull_meV_per_atom": 61, "magnetic_order": "none"}, "run_times": {"this_property": ["Our DFT code, r²SCAN+U single point with density of states (8 atoms, 6×6×6 k-mesh, 12×12×12 k-mesh for the density of states): 13 s on 4 vCPUs (AMD EPYC)."]}}